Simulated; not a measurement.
{"title": "A matched pair for the selective deposition of HfO₂: HfCp(NMe₂)₃, with benzotriazole as the inhibitor, on W(110) and on Si₃N₄", "precursor": "HfCp(NMe₂)₃ [(cyclopentadienyl)tris(dimethylamido)hafnium]", "inhibitor": "benzotriazole", "co-reactant": "H₂O [water]", "series": ["Selective deposition: each precursor, after benzotriazole, on two surfaces. The first is bare W(110), and the second is amorphous Si₃N₄ with 4.3 NH₂ and 4.3 NH per nm²", "Selective deposition: HfCp(NMe₂)₃ [(cyclopentadienyl)tris(dimethylamido)hafnium], after each inhibitor, on two surfaces. The first is bare W(110), and the second is amorphous Si₃N₄ with 4.3 NH₂ and 4.3 NH per nm²"], "method": "Plane-wave PAW DFT, on periodic slabs. Learned potentials quenched any glass and proposed the poses and paths, and r²SCAN+rVV10 refined the lowest, so it gives the structures, bond lengths and charges. The other functionals' energies are single points on those structures, with hybrids only where the slab has a gap. A lower pose or path may exist, and only a few sorts of first reaction were searched. On a layer those were up to three sorts at what is left of the surface, and one attack on the inhibitor.", "known_errors": "Such calculations failed our test of whether they predict a measured selectivity. A kinetic rule, which we fixed beforehand, turned their energies into a call of growth on one surface, on the other, or with no selectivity. It was right for 22 of 50 published cases (44%), where always saying “no selectivity” is right for 25. Of the 25 selective cases it got 6 and had 3 backwards, and it called 9 of the other 25 selective. Where all the functionals agreed it was right for 19 of 38. On 24 further cases it got 11, as does that same guess. This tests the slabs, the energies and that rule together, and says nothing of any one energy's accuracy. The simpler comparisons of rates that are given here weren't tested themselves, and neither they nor the methods' agreement should be read as a forecast of whether or where a film grows. Each surface is one small, ideal patch, which is taken to stay as it is. A rate is that of the most reactive site that was found, however scarce, so a face with few such sites can seem as reactive as one with many. Steps, grain boundaries, dirt, later reactions, the precursor's decomposition in the gas and the growth of nuclei are left out, so a ratio of first steps' rates isn't a film's selectivity. This method's transition states missed our check against measurements: r²SCAN+rVV10 put 18 of 19, mostly of small molecules on silicon and metals, lower against the gas than experiments do, and was off by 0.38 eV on average (76% of their mean size, or 3.7 decades in a rate at 250 °C), and rev-vdW-DF2 by 0.30 eV (59%). A second check judged r²SCAN+rVV10's mean errors by pass marks that we fixed beforehand. Its measurements are mostly of small molecules, and its desorptions mostly of weakly bound ones, near 200 K. The 55 free-energy barriers to desorption from metals were 22% off, mostly too high, which passes, but is no better than guessing one value for all (rev-vdW-DF2 was 30% off, mostly too low, and misses). Without Au and Ag r²SCAN+rVV10's error is 32%, which would miss. The 31 on bare oxides and graphite were 18% off, which passes (rev-vdW-DF2 was 29% off, and misses). The 20 prefactors of desorption were 1.5 decades off, mostly too high, which only just passes, but is no better than guessing one value for all. The 16 free-energy barriers to a first reaction on metals were 26% off, mostly too low, which misses (rev-vdW-DF2 was 26% off, mostly too low, and misses). The 14 free-energy barriers to a layer's decomposition on metals were 51% off, mostly too high, which misses, and is no better than guessing one value for all (rev-vdW-DF2 was 50% off, and misses). The worst was four times too high, in a perfect layer that left its fragments no free site, and 3 more layers gave no value. The 10 chances that a precursor reacts at a collision were 4.2 decades off, too high in 8, which misses, and is no better than guessing one value for all (rev-vdW-DF2 was 4.0 decades off, too high in 8, and misses). About half of those references are our estimates from the dose that saturates a face, whereas the calculation is for its best site. The 12 chances that H₂ or CH₄ reacts at a collision with a metal were 1.6 decades off, too high in 12, which passes (rev-vdW-DF2 was 1.0 decades off, too high in 10, and passes). The 43 full layers' densities were 27% off, which misses. On metals the outcome was right for 42 of 43 molecules that react on heating, and 18 of 27 that leave whole, which misses. Another 5 of its slowest cases hadn't ended. No rate was checked for a precursor of Mo, Ru or Hf, on a native oxide, or for any precursor on a layer. The Si₃N₄ slab isn't in its lowest form. The values here count from the slab as it was prepared, unless they say otherwise.", "definitions": "Energies are electronic ones, in eV, with no zero-point term. A binding energy, a top and a reaction energy count from the surface and the molecule apart, and are negative where they lie lower. A reaction's top is its highest saddle, or what stands in for one, and its products may lie higher still. Its barrier is that top above the whole molecule's bound state, as it's given. No barrier was searched between that state and the gas or a path's start, so the desorption barrier is taken as the binding's size. A reaction's values are those of the site where its path was followed, and its product may lie lower at another. A table of the fastest reaction's rates takes each method's own fastest at each temperature. But on a layer each reaction's way in from the gas was followed too, and gives the top where it's the harder step. A layer's loss counts from the intact layer, with any co-reactant apart. It's that of one of the better-held molecules, so a weaker one may go sooner, and the last ones later. A method that has no value for it is given r²SCAN+rVV10's in the fates. Those and the uptakes are a freshly dosed layer's, before any co-reactant. A star marks what is bound to the surface, and ·H a molecule or ligand that has taken up a hydrogen.", "rates": {"about": "Rates are by transition-state theory, from each named method's energies on r²SCAN+rVV10's structures, with a value for each temperature. The spread is the range of the methods' logarithms. rev-vdW-DF2 and optB88-vdW are close kin, so their agreement shows little. Gases are ideal, with their translation, rigid rotation, symmetry number and spin. Calculated vibrations are r²SCAN+rVV10's harmonic ones, of the whole molecule and of the surface's light atoms that it engages. A small imaginary one counts as real, and any under 50 cm⁻¹ is raised to that. Estimated vibrations come from a rule of ours, which turns a gas's rigid motions into soft vibrations and is fitted to calculated ones, so their prefactors are only typical ones. On 919 calculated states, most of them outside that fit, it misses the free energy's thermal part by 12% on average (about 13-fold in a rate at 280 °C), and by far more with bulky ligands, so it's shifted to match a like calculated state where there is one. For a bulky precursor that is bonded or reacting on an insulator's layer, that shift instead comes from fits of ours to how tightly its structure is held, made on about 4,000 calculated states. With each face left out in turn, they miss those states' thermal part by 5% on average (about threefold in a rate at 250 °C). They're less sure in the most crowded states, and at a top that is no saddle. On a conductor's layer the same fits are used, and are less sure, since they were made on insulators. They're corrected there by half of their mean miss on the clean face, for that precursor or else for others. Every site is taken to cover 0.2 nm², to match the calculated one, to ignore its neighbours and to trap each molecule that strikes it while it's empty. Desorption follows from that by detailed balance. “At once” marks a constant over kT/h, about 10¹³ s⁻¹, where this theory fails and no spread is given. A reaction's rate is how fast an unreacted site is converted for good, if that were its only reaction. A product can fall back until its by-product leaves, or until a further step uses it up, which is assumed to take a second. Only the time that a site spends unreacted is counted, so a rate can exceed that step's. A layer's group that leaves as a molecule counts as lost only once it's in the gas. An H atom that splits off an arriving molecule on a metal is assumed not to return. The rate includes the wait for a molecule, so it can't exceed the collisions, and methods that all reach that limit may still differ on the barrier. Tunnelling, other conformers and a weakly bound molecule's free gliding are left out, so the spread isn't the whole error. These are single steps on an ideal face, and not rates of growth.", "celsius": [150, 250, 350], "pressures_Pa": {"precursor": 10, "inhibitor": 100, "co-reactant": 100}}, "surfaces": {"W(110)": {"is": "bare W(110)", "work_function_eV": {"r²SCAN+rVV10": 4.99}}, "Si₃N₄": {"is": "amorphous Si₃N₄ with 4.3 NH₂ and 4.3 NH per nm²", "note": "This is one patch of 1.2 nm² of one glass, whose sites differ from each other and from other patches'. Its top has tetrahedra that share an edge, which may be unusually reactive.", "slab's_band_edges_from_the_vacuum_eV": {"r²SCAN+rVV10": {"highest_filled": -4.53, "lowest_empty": -0.76}, "HSE06-D3(BJ)": {"highest_filled": -5.15, "lowest_empty": -0.75}}}}, "precursor_on_the_clean_surfaces": {"W(110)": {"doubts": ["Some of these results are doubtful; see the notes after them."], "whole_molecule": {"held_by": "3 bonds between its Hf and the face's W, 7 bonds between its C and the face's W and 2 bonds between its N and the face's W", "shortest_distances_Å": {"its Hf to the face's W": 2.91, "its C to the face's W": 2.22, "its N to the face's W": 2.3}, "its_most_stretched_bond": "Hf–C, by 90%", "bader_charge_of_the_bound_molecule_e": -1.34, "binding_energy_eV": {"r²SCAN+rVV10": -4.46, "rev-vdW-DF2": -3.85, "optB88-vdW": -3.6, "spread": "0.86 eV (19%)"}, "vibrations": "calculated", "desorption": {"log10_prefactor_per_second_at_250_C": 22.3, "log10_rate_constant_per_second": {"r²SCAN+rVV10": [-31.5, -21.2, -14.2], "rev-vdW-DF2": [-24.2, -15.3, -9.3], "optB88-vdW": [-21.2, -12.9, -7.2], "spread": [10.3, 8.3, 7.0]}}}, "fastest_reaction_by_r²SCAN+rVV10_at_250_C": {"equation": "HfCp(NMe₂)₃ → C₁₁H₂₂HfN₃* + H*, by C–H scission", "doubts": ["Its top is the highest structure on the lowest way through all that DFT's search calculated, and may be no true saddle.", "Some of these results are doubtful; see the notes after them."], "sort": "scission of one of its C–H bonds", "lengths_at_its_top_Å": {"C–H, parting": 1.48}, "bader_charge_of_the_gas's_atoms_at_its_end_e": -2.16, "vibrations": "calculated", "log10_prefactor_per_second_at_250_C": 12.9, "notes_on_the_results": {"doubts": ["An approximate top stands in for its transition state, so its rate is rough.", "On its path the molecule comes near its periodic image, so the values include that contact."]}}, "other_reactions": [{"equation": "HfCp(NMe₂)₃ → Hf(C₅H₅)(NMe₂)₂* + NMe₂*", "doubts": ["Some of these results are doubtful; see the notes after them."], "notes_on_the_results": {"doubts": ["On its path the molecule comes near its periodic image, so the values include that contact.", "Its reaction energy is that of a lower form of the product, to which no way was calculated."]}}, {"equation": "HfCp(NMe₂)₃ → Hf(NMe₂)₃* + C₅H₅*", "no_result": "DFT followed it, but its top, its product or its rate was unsound, so its values are left out. As calculated it wasn't clearly faster than those that are given, though it might be."}], "notes_on_the_results": {"doubts": ["The bound molecule comes within 2.2 Å of its periodic image, so its energy includes that contact.", "The bound molecule has a bond far longer than in the gas (Hf–C, by 90%), so it's only loosely called whole. Its binding, and the barriers that count from it, are those of a molecule that has already opened or partly come apart."]}}, "Si₃N₄": {"doubts": ["Some of these results are doubtful; see the notes after them."], "whole_molecule": {"held_by": "1 hydrogen bond between its N and the face's H", "shortest_distances_Å": {"its N to the face's H": 2.15}, "bader_charge_of_the_bound_molecule_e": 0.0, "binding_energy_eV": {"r²SCAN+rVV10": -1.09, "rev-vdW-DF2": -0.96, "optB88-vdW": -1.28, "HSE06-D3(BJ)": -1.22, "ωB97M-V": -1.21, "spread": "0.32 eV (29%)"}, "vibrations": "calculated", "desorption": {"log10_prefactor_per_second_at_250_C": 19.2, "log10_rate_constant_per_second": {"r²SCAN+rVV10": [7.5, 9.8, 11.3], "rev-vdW-DF2": [9.1, 11.1, 12.3], "optB88-vdW": [5.3, 8.0, 9.8], "HSE06-D3(BJ)": [6.1, 8.6, 10.3], "ωB97M-V": [6.1, 8.6, 10.3], "spread": [3.8, 3.1, 2.5]}}}, "fastest_reaction_by_r²SCAN+rVV10_at_250_C": {"equation": "N–H* + HfCp(NMe₂)₃ → N–Hf(C₅H₅)(NMe₂)₂* + HNMe₂", "sort": "exchange of its NMe₂ with the face's N–H", "lengths_at_its_top_Å": {"N–H, parting": 1.25, "H–N, forming": 1.35, "Hf–N, forming": 2.56}, "reaction_energy_with_the_by_product_in_the_gas_eV": {"r²SCAN+rVV10": -0.83, "rev-vdW-DF2": -0.72, "optB88-vdW": -0.96, "HSE06-D3(BJ)": -1.06, "ωB97M-V": -1.0, "spread": "0.34 eV (41%)"}, "desorption_barrier_of_the_by_product_eV": {"r²SCAN+rVV10": 0.34, "rev-vdW-DF2": 0.2, "optB88-vdW": 0.33, "HSE06-D3(BJ)": 0.26, "ωB97M-V": 0.4, "spread": "0.20 eV (59%)"}, "vibrations": "calculated", "log10_prefactor_per_second_at_250_C": 11.1}, "other_reactions": [{"equation": "N–H* + HfCp(NMe₂)₃ → N–Hf(NMe₂)₃* + CpH", "doubts": ["Some of these results are doubtful; see the notes after them."], "r²SCAN+rVV10": {"reaction_energy_with_the_by_product_in_the_gas_eV": -0.12}, "notes_on_the_results": {"doubts": ["On its path the molecule comes near its periodic image, so the values include that contact."]}}, {"equation": "HfCp(NMe₂)₃ → HfC₁₁H₂₃N₃*, with new covalent bonds", "no_result": "DFT followed it, but its top, its product or its rate was unsound, so its values are left out. As calculated it wasn't clearly faster than those that are given, though it might be."}], "notes_on_the_results": {"doubts": ["The search for poses also met a reacted state at about -1.5 eV in r²SCAN+rVV10, below the bound molecule and every product on the surface that is given. No path to it is given, so the molecule may be held more firmly than these values and rates suggest."]}}}, "inhibitor_on_the_clean_surfaces": {"W(110)": {"whole_molecule": {"held_by": "8 bonds between its C and the face's W and 4 bonds between its N and the face's W", "shortest_distances_Å": {"its C to the face's W": 2.2, "its N to the face's W": 2.17}, "its_most_stretched_bond": "N–N, by 13%", "bader_charge_of_the_bound_molecule_e": -1.95, "binding_energy_eV": {"r²SCAN+rVV10": -4.29, "rev-vdW-DF2": -3.74, "optB88-vdW": -3.42, "spread": "0.87 eV (20%)"}, "vibrations": "calculated", "desorption": {"log10_prefactor_per_second_at_250_C": 19.8, "log10_rate_constant_per_second": {"r²SCAN+rVV10": [-32.0, -22.1, -15.4], "rev-vdW-DF2": [-25.4, -16.8, -10.9], "optB88-vdW": [-21.7, -13.7, -8.4], "spread": [10.3, 8.4, 7.0]}}}, "fastest_reaction_by_r²SCAN+rVV10_at_250_C": {"equation": "benzotriazole → C₆H₅N₃*, with its ring open", "sort": "scission of its N–N bond", "lengths_at_its_top_Å": {"N–N, parting": 1.84}, "bader_charge_of_the_gas's_atoms_at_its_end_e": -2.5, "vibrations": "calculated", "log10_prefactor_per_second_at_250_C": 13.3}, "other_reactions": [{"equation": "benzotriazole → C₆H₄N₃* + H*, by C–H scission"}]}, "Si₃N₄": {"whole_molecule": {"held_by": "1 hydrogen bond between its H and the face's N and 1 hydrogen bond between its N and the face's H", "shortest_distances_Å": {"its H to the face's N": 1.96, "its N to the face's H": 2.17}, "bader_charge_of_the_bound_molecule_e": -0.03, "binding_energy_eV": {"r²SCAN+rVV10": -1.09, "rev-vdW-DF2": -1.03, "optB88-vdW": -1.2, "HSE06-D3(BJ)": -1.16, "ωB97M-V": -1.14, "spread": "0.17 eV (16%)"}, "vibrations": "calculated", "desorption": {"log10_prefactor_per_second_at_250_C": 17.1, "log10_rate_constant_per_second": {"r²SCAN+rVV10": [5.5, 7.7, 9.2], "rev-vdW-DF2": [6.1, 8.2, 9.7], "optB88-vdW": [4.1, 6.7, 8.3], "HSE06-D3(BJ)": [4.5, 7.0, 8.6], "ωB97M-V": [4.8, 7.2, 8.8], "spread": [2.0, 1.5, 1.4]}}}, "fastest_reaction_by_r²SCAN+rVV10_at_250_C": {"equation": "NH₂* + benzotriazole → C₆H₄N₃* + NH₃", "doubts": ["Some of these results are doubtful; see the notes after them."], "sort": "condensation of its N–H with the face's N–H group", "lengths_at_its_top_Å": {"N–H, parting": 2.52, "H–N, forming": 1.01, "Si–N, forming": 1.85}, "desorption_barrier_of_the_by_product_eV": {"r²SCAN+rVV10": 0.53, "rev-vdW-DF2": 0.49, "optB88-vdW": 0.54, "HSE06-D3(BJ)": 0.54, "ωB97M-V": 0.52, "spread": "0.05 eV (9%)"}, "vibrations": "calculated", "log10_prefactor_per_second_at_250_C": 12.9, "notes_on_the_results": {"doubts": ["Its saddle is very loose, or another motion's."]}}, "other_reactions": [{"equation": "benzotriazole → C₆H₄N₃* + H*, by N–H scission, opening one of the face's Si–N bonds", "notes_on_the_results": {"doubts": ["At 250 °C its product mostly falls back."]}}]}}, "inhibitor_layers": {"W(110)": {"form": "a layer of C₆H₅N₃ from benzotriazole, held by N–W and C–W bonds (benzotriazole → C₆H₅N₃*)", "molecules_in_the_cell": 3, "molecules_per_nm2": 2.0, "height_Å": 3.4, "bonds_to_the_face": {"C–W": {"for_each_molecule": 7.0, "mean_Å": 2.44}, "N–W": {"for_each_molecule": 6.0, "mean_Å": 2.15}}, "share_of_the_face_hidden_from_above": 0.83, "widest_opening_from_above_Å": 2.2, "widest_opening_with_one_missing_Å": 6.3, "energy_of_adding_the_first_eV": {"r²SCAN+rVV10": -6.11, "rev-vdW-DF2": -5.5, "optB88-vdW": -5.25, "spread": "0.86 eV (14%)"}}, "Si₃N₄": {"form": "a layer of C₆H₄N₃ from benzotriazole, held by N–Si bonds, in place of some of the face's NH₂ (benzotriazole + NH₂* → C₆H₄N₃* + NH₃)", "molecules_in_the_cell": 4, "molecules_per_nm2": 3.4, "height_Å": 5.2, "bonds_to_the_face": {"N–Si": {"for_each_molecule": 1.0, "mean_Å": 1.82}}, "hydrogen_bonds": {"the face's N–H to its N": {"for_each_molecule": 1.0, "mean_Å": 2.01}}, "share_of_the_face_hidden_from_above": 0.81, "widest_opening_from_above_Å": 2.6, "widest_opening_with_one_missing_Å": 3.7, "face's_protons_left_in_the_cell": {"N–H": 7}, "energy_of_adding_the_first_eV": {"r²SCAN+rVV10": -0.5, "rev-vdW-DF2": -0.49, "optB88-vdW": -0.61, "HSE06-D3(BJ)": -0.56, "ωB97M-V": -0.54, "spread": "0.12 eV (24%)"}, "loss_by_heat": {"equation": "C₆H₄N₃* + H* → benzotriazole", "doubts": ["Some of these results are doubtful; see the notes after them."], "reaction_energy_with_the_by_product_in_the_gas_eV": {"r²SCAN+rVV10": 3.75, "rev-vdW-DF2": 3.48, "optB88-vdW": 3.74, "HSE06-D3(BJ)": 3.89, "ωB97M-V": 3.9, "spread": "0.42 eV (11%)"}, "vibrations": "calculated", "log10_rate_per_molecule_per_second": {"r²SCAN+rVV10": [-28.1, -19.4, -13.6], "rev-vdW-DF2": [-24.3, -16.5, -11.4], "optB88-vdW": [-27.7, -19.0, -13.2], "HSE06-D3(BJ)": [-30.2, -21.1, -15.0], "ωB97M-V": [-30.6, -21.4, -15.2], "spread": [6.3, 4.9, 3.8]}, "notes_on_the_results": {"doubts": ["Its path passes through a minimum at -0.18 eV in r²SCAN+rVV10, and its rate includes the wait there, with another state's vibrations standing in for that minimum's.", "Its saddle is very loose, or another motion's.", "The layer is crowded, in that its weakest molecule gains 0.5 eV less than a lone one in r²SCAN+rVV10. Any one molecule's loss can relieve that, so a fast loss may only thin the layer."]}}, "loss_by_H₂O": {"equation": "C₆H₄N₃* + H₂O → benzotriazole + OH*", "doubts": ["Some of these results are doubtful; see the notes after them."], "reaction_energy_with_the_by_product_in_the_gas_eV": {"r²SCAN+rVV10": -0.33, "rev-vdW-DF2": -0.32, "optB88-vdW": -0.14, "HSE06-D3(BJ)": -0.17, "ωB97M-V": -0.24, "spread": "0.19 eV (58%)"}, "vibrations": "calculated", "log10_rate_per_molecule_per_second": {"r²SCAN+rVV10": [-13.1, -10.5, -8.6], "rev-vdW-DF2": [-13.4, -10.7, -8.8], "optB88-vdW": [-12.9, -10.3, -8.5], "HSE06-D3(BJ)": [-14.9, -11.9, -9.8], "ωB97M-V": [-13.3, -10.6, -8.7], "spread": [2.0, 1.6, 1.3]}, "notes_on_the_results": {"doubts": ["One of its bonds parts where no saddle was located, so its saddle is that of another stage.", "The layer is crowded, in that its weakest molecule gains 0.5 eV less than a lone one in r²SCAN+rVV10. Any one molecule's loss can relieve that, so a fast loss may only thin the layer."]}}}}, "precursor_on_a_full_layer": {"W(110)": {"cell": "1.48 nm², with 126 atoms in the slab and its layer, 2×2 k-points and a cutoff of 510 eV", "not_searched": ["The clean face's reaction HfCp(NMe₂)₃ → Hf(NMe₂)₃* + C₅H₅* wasn't searched here."], "whole_molecule": {"held_by": "hydrogen bonding of its N to an inhibitor's H", "shortest_distances_Å": {"its N to an inhibitor's H": 2.35}, "height_of_its_Hf_above_the_undisturbed_layer's_highest_heavy_atom_Å": 2.0, "bader_charge_of_the_bound_molecule_e": 0.02, "binding_energy_eV": {"r²SCAN+rVV10": -1.25, "rev-vdW-DF2": -1.04, "optB88-vdW": -1.34, "spread": "0.30 eV (24%)"}, "vibrations": "estimated", "desorption": {"log10_prefactor_per_second_at_250_C": 19.1, "log10_rate_constant_per_second": {"r²SCAN+rVV10": [5.5, 8.1, 9.9], "rev-vdW-DF2": [8.0, 10.2, 11.6], "optB88-vdW": [4.5, 7.3, 9.2], "spread": [3.5, 2.9, 2.4]}}}, "fastest_reaction_by_r²SCAN+rVV10_at_250_C": {"equation": "HfCp(NMe₂)₃ → C₁₁H₂₂HfN₃* + H*, by C–H scission", "doubts": ["Some of these results are doubtful; see the notes after them."], "sort": "scission of one of its C–H bonds", "lengths_at_its_top_Å": {"C–H, parting": 1.83}, "reaction_energy_eV": {"r²SCAN+rVV10": -0.49, "rev-vdW-DF2": -0.33, "optB88-vdW": -0.57, "spread": "0.24 eV (49%)"}, "vibrations": "estimated", "log10_prefactor_per_second_at_250_C": 12.0, "notes_on_the_results": {"doubts": ["By r²SCAN+rVV10 at 250 °C its H could return within a second, so its rate holds only if that H is carried off.", "Its saddle wasn't followed down to the reactants and the products.", "Its product has a HfC₁₁H₂₂N₃ with no bond to the face or the layer. Whether that would stay wasn't calculated."]}}, "other_reactions": [{"equation": "HfCp(NMe₂)₃ → Hf(C₅H₅)(NMe₂)₂* + NMe₂*", "doubts": ["Some of these results are doubtful; see the notes after them."], "r²SCAN+rVV10": {"reaction_energy_eV": 0.41}, "notes_on_the_results": {"doubts": ["At 250 °C its product mostly falls back.", "Its saddle wasn't followed down to the reactants and the products."]}}]}, "Si₃N₄": {"not_searched": ["The clean face's reaction HfCp(NMe₂)₃ → HfC₁₁H₂₃N₃*, with new covalent bonds wasn't searched here.", "The clean face's reaction N–H* + HfCp(NMe₂)₃ → N–Hf(NMe₂)₃* + CpH wasn't searched here."], "whole_molecule": {"held_by": "no bond or hydrogen bond, going by distances", "shortest_distances_Å": {"its H to an inhibitor's H": 2.21}, "height_of_its_Hf_above_the_undisturbed_layer's_highest_heavy_atom_Å": 2.4, "bader_charge_of_the_bound_molecule_e": 0.0, "binding_energy_eV": {"r²SCAN+rVV10": -0.75, "rev-vdW-DF2": -0.68, "optB88-vdW": -1.01, "HSE06-D3(BJ)": -0.82, "ωB97M-V": -0.86, "spread": "0.33 eV (44%)"}, "vibrations": "estimated", "desorption": {"log10_prefactor_per_second_at_250_C": 19.1, "log10_rate_constant_per_second": {"r²SCAN+rVV10": [11.5, 13.0, "at once"], "rev-vdW-DF2": [12.4, "at once", "at once"], "optB88-vdW": [8.4, 10.5, 11.9], "HSE06-D3(BJ)": [10.7, 12.3, "at once"], "ωB97M-V": [10.2, 11.9, 13.0], "spread": [4.0, null, null]}}}}}, "precursor_on_a_layer_with_one_molecule_missing": {"W(110)": {"cell": "1.48 nm², with 112 atoms in the slab and its layer, 2×2 k-points and a cutoff of 510 eV", "not_searched": ["No further reaction was searched, since in the learned potential the precursor reacts freely with the face itself."], "whole_molecule": {"held_by": "bonding of its C to the face's W", "shortest_distances_Å": {"its C to the face's W": 2.14}, "height_of_its_Hf_above_the_undisturbed_layer's_highest_heavy_atom_Å": 2.0, "bader_charge_of_the_bound_molecule_e": -1.05, "binding_energy_eV": {"r²SCAN+rVV10": -2.42, "rev-vdW-DF2": -2.05, "optB88-vdW": -1.99, "spread": "0.43 eV (18%)"}, "vibrations": "estimated", "desorption": {"log10_prefactor_per_second_at_250_C": 20.3, "log10_rate_constant_per_second": {"r²SCAN+rVV10": [-8.7, -3.2, 0.6], "rev-vdW-DF2": [-4.4, 0.3, 3.5], "optB88-vdW": [-3.7, 0.9, 4.0], "spread": [5.0, 4.1, 3.4]}}}, "fastest_reaction_by_r²SCAN+rVV10_at_250_C": {"equation": "HfCp(NMe₂)₃ → C₁₁H₂₂HfN₃* + H*, by C–H scission", "doubts": ["Some of these results are doubtful; see the notes after them."], "sort": "scission of one of its C–H bonds", "lengths_at_its_top_Å": {"C–H, parting": 1.45}, "reaction_energy_eV": {"r²SCAN+rVV10": -2.51, "rev-vdW-DF2": -2.09, "optB88-vdW": -2.15, "spread": "0.42 eV (17%)"}, "vibrations": "estimated", "log10_prefactor_per_second_at_250_C": 13.9, "notes_on_the_results": {"doubts": ["By r²SCAN+rVV10 at 250 °C its H could return within a second, so its rate holds only if that H is carried off."]}}}, "Si₃N₄": {"not_searched": ["The clean face's reaction HfCp(NMe₂)₃ → HfC₁₁H₂₃N₃*, with new covalent bonds wasn't searched here.", "The clean face's reaction N–H* + HfCp(NMe₂)₃ → N–Hf(NMe₂)₃* + CpH wasn't searched here."], "whole_molecule": {"held_by": "no bond or hydrogen bond, going by distances", "shortest_distances_Å": {"its H to an inhibitor's C": 2.6}, "height_of_its_Hf_above_the_undisturbed_layer's_highest_heavy_atom_Å": 0.3, "bader_charge_of_the_bound_molecule_e": 0.0, "binding_energy_eV": {"r²SCAN+rVV10": -0.99, "rev-vdW-DF2": -0.81, "optB88-vdW": -1.24, "HSE06-D3(BJ)": -1.01, "ωB97M-V": -1.21, "spread": "0.43 eV (43%)"}, "vibrations": "estimated", "desorption": {"log10_prefactor_per_second_at_250_C": 19.1, "log10_rate_constant_per_second": {"r²SCAN+rVV10": [8.6, 10.6, 12.0], "rev-vdW-DF2": [10.8, 12.4, "at once"], "optB88-vdW": [5.6, 8.2, 10.0], "HSE06-D3(BJ)": [8.4, 10.4, 11.8], "ωB97M-V": [6.1, 8.6, 10.2], "spread": [5.2, 4.2, null]}}}, "fastest_reaction_by_r²SCAN+rVV10_at_250_C": {"equation": "N–H* + HfCp(NMe₂)₃ → N–Hf(C₅H₅)(NMe₂)₂* + HNMe₂", "sort": "exchange of its NMe₂ with the face's N–H", "lengths_at_its_top_Å": {"N–H, parting": 1.92, "H–N, forming": 1.03, "Hf–N, forming": 2.96}, "reaction_energy_with_the_by_product_in_the_gas_eV": {"r²SCAN+rVV10": 0.33, "rev-vdW-DF2": 0.56, "optB88-vdW": 0.13, "HSE06-D3(BJ)": 0.19, "ωB97M-V": 0.04, "spread": "0.52 eV (158%)"}, "desorption_barrier_of_the_by_product_eV": "The products lie under 0.1 eV higher apart than where the path ended, which may be a strained state.", "vibrations": "calculated and estimated", "log10_prefactor_per_second_at_250_C": 9.0}, "other_reactions": [{"equation": "[C₆H₄N₃]* + HfCp(NMe₂)₃ → NMe₂* + [C₆H₄N₃]Hf(C₅H₅)(NMe₂)₂, where the inhibitor's group is in square brackets", "r²SCAN+rVV10": {"reaction_energy_with_the_by_product_in_the_gas_eV": -0.74}}]}}, "comparison": {"about": "These are calculated steps on ideal slabs, and no forecast of whether or where a film grows, even where the methods agree. A rule that we built on such steps called 22 of 50 published cases of selective deposition rightly (44%), where always saying “no selectivity” gets 25. What follows comes from the same states as the rates above. The precursor's uptake is how often an empty site gains it for at least a second. Where the bound molecule stays that long, every collision is assumed to count, less any that a calculated saddle before that state turns back. Otherwise it's the collisions times the chance of its likeliest reaction that leaves its central atom there. It has a range where a product can fall back or carry that atom off, or where the whole molecule, if it ignored its neighbours, would fill most sites but leaves within a second, as the further step that uses that state up takes a second or no time. Where r²SCAN+rVV10 has a by-product leave within that second, its calculated exit is the further step, and gives no range. By our own criterion the inhibitor stays where a lone molecule takes the layer's form within 100 s at 100 Pa, and then can't return to the gas within a second. A form that loses an H to a metal, or an acidic one to a bare metallic nitride's N or a metal's adsorbed O (whose hop to the metal is assumed), stays instead unless it's over 0.2 eV uphill in free energy, with that H adsorbed or gone as H₂ at 0.1 Pa, and always where we lack the H's energy. The layer is then taken to be complete, unless heat removes one of its molecules, or takes one over the top of a scission on a metal (other than a β hydrogen's), within a second, which may only thin it, and the precursor then has no rate. Nor has it where a form that wouldn't last crosses such a top, or loses one of two fragments other than H, sooner than it returns to the gas. Otherwise, where no form stays the surface is taken to be clean, though a few molecules may still break there, and where only another form does, whose layer wasn't calculated, the precursor has no rate. A layer is full by our own cut-off on what a further molecule gains, and a missing molecule's site is as it was before the inhibitor came. Further bonds, cross-links and reactions of a molecule's leftover ligands are left out, and only a few sorts of loss were searched. A form that has given off a by-product is assumed not to return, though on a hydroxylated oxide it might, by taking a neighbouring OH's proton.", "the_inhibitor's_fate": {"W(110)": {"note": "These leave out its decomposition, which has no calculated rate.", "r²SCAN+rVV10": ["stays unless it decomposes", "stays unless it decomposes", "stays unless it decomposes"], "rev-vdW-DF2": ["stays unless it decomposes", "stays unless it decomposes", "stays unless it decomposes"], "optB88-vdW": ["stays unless it decomposes", "stays unless it decomposes", "stays unless it decomposes"]}, "Si₃N₄": {"r²SCAN+rVV10": ["stays", "stays", "stays"], "rev-vdW-DF2": ["stays", "stays", "stays"], "optB88-vdW": ["stays", "stays", "stays"], "HSE06-D3(BJ)": ["reacts too slowly to stay", "stays", "stays"], "ωB97M-V": ["stays", "stays", "stays"]}}, "log10_of_the_precursor's_uptake_on_W(110)_over_that_on_Si₃N₄": {"without the inhibitor": {"r²SCAN+rVV10": [2.6, 3.7, 4.4], "rev-vdW-DF2": [4.7, 5.4, 5.8], "optB88-vdW": [1.1, 2.4, 3.3], "spread": [3.6, 3.0, 2.5]}}, "at_250_C": {"the inhibitor": "By r²SCAN+rVV10, on W(110) the inhibitor stays unless it decomposes, and on Si₃N₄ it stays. On W(110) one more molecule would still lower the free energy, by about 1.3 eV, so a real layer is probably denser, and may block better. On W(110) no rate is given for the layer's loss by heat or H₂O.", "without the inhibitor": "By r²SCAN+rVV10, on W(110) the precursor binds by 4.5 eV and stays, and is assumed to be taken up at every collision, which is an upper limit, as any barrier on its way in is left out. On W(110) its bound state already has a bond far longer than in the gas, and so is partly reacted. On Si₃N₄ the precursor is taken up by reacting (N–H* + HfCp(NMe₂)₃ → N–Hf(C₅H₅)(NMe₂)₂* + HNMe₂), at about 10^0 s⁻¹. On Si₃N₄ a reaction whose path wasn't found could be faster. Its calculated uptake is at least tenfold faster on W(110) by all 3 methods. It's over 1 s⁻¹ on both by r²SCAN+rVV10 and optB88-vdW."}}, "run_times": {"about": "Measured hours of all the calculations that this pair draws on, most of which other records share. A card is a GPU.", "programs": ["dft", "dft", "PET-MAD-S 1.6.0", "simple-dftd3 1.7"], "r²SCAN+rVV10": {"core_hours": 1294.87, "card_hours": 0.26}, "rev-vdW-DF2": {"core_hours": 118.78}, "optB88-vdW": {"core_hours": 114.52}, "HSE06-D3(BJ)": {"core_hours": 17.54, "card_hours": 0.17}, "ωB97M-V": {"core_hours": 50.43, "card_hours": 0.33}, "searches, and other runs": {"core_hours": 587.95, "card_hours": 0.35}}}